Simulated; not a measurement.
{"material": "ErAu₂ on 3C-SiC(110)", "family": "contacts to silicon carbide", "design": {"semiconductor": "3C-SiC", "face": "(110)", "contact": "ErAu2"}, "name": "ErAu₂ on 3C-SiC(110)", "semiconductor": "3C-SiC", "semiconductor_face": "(110)", "contact": "ErAu2", "contact_structure": "relaxed from COD 1510393", "contact_space_group": "I4/mmm", "spin": "none, so any magnetic order is left out", "terminating_element": null, "segregated_element": null, "method": "Periodic cells of alternating semiconductor and contact, each with two interfaces and its own orientation of the contact, which takes the strain. The learned potential PET-MAD chose each cell's endings and arrangement. Our DFT code then relaxed all but the semiconductor's middle in r²SCAN (PAW, 480 eV). A barrier joins r²SCAN's Fermi level to the bulk's HSE06 band edges through the electrostatic potential in that middle, with spin–orbit coupling in the valence edge. It and the interface energy are means of the cell's two interfaces. The interface energy is against the bulk semiconductor and the strained contact, whose strain energy is the learned potential's, at the chemical potentials given, which are in the middle of any range that is left free, and against the pure element for any added atoms. That with no reservoir has each cell at the potentials that favour it least, of those that the two crystals allow. A relaxation has settled once its forces are under 0.12 eV/Å and the next step promises under 0.03 eV, or once they are under 0.35 eV/Å and two steps have gained under 0.03 eV.", "check_against_measurements": {"summary": "This method failed its comparison with measurements on such contacts. Against 8 published barriers of cleanly laid or reacted contacts on bare 6H-SiC, it was 0.39 eV off (root mean square), and 0.18 eV too high on average. Seven more, on oxygen-covered 3C-SiC, were 0.71 eV too low. Over all 15, the difference between two contacts was 0.51 eV off, which is worse than the 0.41 eV of predicting none, and had the right sign in only 12 of 23 pairs that differ by 0.2 eV or more. Most compounds, and interface energies, are unchecked. The calculated gaps are 0.11 to 0.14 eV under the measured ones in Hara's thesis (Kyoto University). So these values are this method's, and aren't known to be a real contact's.", "properties": {}}, "known_limit": "Where our DFT code holds a lanthanide's 4f shell in the core, it uses pslibrary's PAW files with an added f projector. That projector was set by agreement with VASP, so a repeat in VASP isn't wholly independent.", "notes": ["the 4f electrons of Er are held in the core, as for a trivalent atom", "every interface is clean and at 0 K; the search lets the outer 3 to 4 Å of each crystal mix, which for a reactive metal can take up most or all of the contact, as that may be only 11 Å thick", "the search is short and can miss the lowest arrangement, and the barriers have no image lowering or band bending", "the k-mesh is shifted to leave out the zone's centre, so states at a band's very edge aren't sampled; a negative barrier means that the Fermi level lies in the band, and its size is rough", "VASP supplied the band edges' small steps from the k-mesh to the true extrema, and the spin–orbit shift", "the learned potential was given Y in place of Er"], "electron_barrier_eV": 0.74, "hole_barrier_eV": 1.49, "hse06_band_gap_eV": 2.22, "interface_energy_J_per_m2": 2.33, "interface_energy_with_no_reservoir_J_per_m2": 2.99, "values_are": "means over the cells", "cells_without_a_result": 0, "barrier_standard_error_eV": 0.16, "barrier_standard_error_is": "from the 0.27 eV by which such a contact's cells usually scatter", "chemical_potentials_against_the_elements_eV": {"Si": -0.36, "C": -0.36, "Er": -1.45, "Au": -0.73}, "cells": [{"contact_face": "(101)", "contact_strains_percent": [4.0, -3.5], "area_angstrom2": 53.6, "formula": "C48Au24Er15Si48", "electron_barrier_eV": 0.91, "hole_barrier_eV": 1.31, "interface_energy_J_per_m2": 2.39, "k_mesh": [6, 4, 1], "largest_force_eV_per_angstrom": 0.094, "relaxation_settled": true, "thickest_mixed_layer_angstrom": 0.0, "contact_atoms": 39, "contact_atoms_over_3.6_angstrom_from_the_semiconductors": 27, "structure_from_the_learned_potential": {"lattice_angstrom": [[3.079, 4.354, 0.0], [-9.236, 4.354, 0.0], [3.151, -0.592, 34.92]], "species": ["Au", "Au", "Au", "Au", "Au", "Au", "Er", "Er", "Er", "Si", "C", "Si", "C", "C", "Si", "C", "Si", "C", "C", "Si", "Si", "Si", "Si", "C", "C", "Si", "C", "Si", "C", "Si", "C", "Si", "C", "Si", "C", "Si", "C", "Si", "C", "Si", "C", "Si", "C", "Si", "C", "Si", "C", "Si", "C", "Si", "C", "Si", "C", "Si", "C", "Si", "C", "Si", "C", "Si", "C", "Si", "C", "Si", "C", "Si", "C", "Si", "C", "Si", "C", "Si", "C", "Si", "C", "Si", "C", "Si", "C", "Si", "C", "Si", "C", "Si", "C", "Si", "C", "Si", "C", "C", "C", "Si", "Si", "Si", "C", "Si", "C", "Si", "Si", "C", "C", "Si", "Si", "C", "C", "Er", "Er", "Er", "Au", "Au", "Au", "Au", "Au", "Au", "Er", "Er", "Er", "Au", "Au", "Au", "Au", "Au", "Au", "Er", "Er", "Er", "Au", "Au", "Au", "Au", "Au", "Au", "Er", "Er", "Er"], "cartesian_positions_angstrom": [[2.266, 4.152, -13.002], [-4.946, 5.782, -12.808], [-2.904, 2.938, -12.606], [-7.499, 6.213, -11.325], [-2.528, 6.267, -11.284], [-1.156, 1.416, -10.848], [-0.434, 4.239, -10.561], [-5.255, 7.96, -10.525], [-4.478, 4.3, -10.226], [1.556, 2.297, -8.51], [-3.121, 3.226, -8.49], [-1.547, 2.219, -8.485], [-6.148, 3.304, -8.486], [-0.016, 3.291, -8.444], [-1.585, 6.521, -8.401], [-6.119, 7.622, -8.392], [-4.584, 6.588, -8.299], [-7.693, 5.464, -6.984], [-1.543, 1.084, -6.956], [-6.169, 4.368, -6.959], [-3.088, 4.291, -6.946], [0.008, 0.022, -6.947], [0.005, 4.342, -6.942], [-1.561, 5.391, -6.92], [-4.599, 5.397, -6.882], [-4.616, 6.539, -5.37], [-6.16, 3.275, -5.398], [-1.551, 6.526, -5.387], [-3.082, 3.246, -5.384], [-7.69, 6.541, -5.404], [-6.151, 7.635, -5.386], [-1.536, 2.172, -5.396], [0.001, 3.268, -5.386], [-6.157, 4.354, -3.848], [-4.618, 5.442, -3.848], [-3.079, 4.354, -3.848], [-1.539, 5.442, -3.848], [-9.236, 4.354, -3.848], [-7.696, 5.442, -3.848], [0.0, 4.354, -3.848], [-1.539, 1.088, -3.848], [-4.618, 6.531, -2.309], [-6.157, 3.265, -2.309], [-4.618, 2.177, -2.309], [-3.079, 3.265, -2.309], [-7.696, 6.531, -2.309], [-6.157, 7.619, -2.309], [-1.539, 2.177, -2.309], [0.0, 3.265, -2.309], [-6.157, 4.354, -0.77], [-4.618, 5.442, -0.77], [-3.079, 4.354, -0.77], [-1.539, 5.442, -0.77], [-6.157, 8.708, -0.77], [-7.696, 5.442, -0.77], [0.0, 4.354, -0.77], [-1.539, 1.088, -0.77], [-4.618, 6.531, 0.77], [-6.157, 3.265, 0.77], [-4.618, 2.177, 0.77], [-3.079, 3.265, 0.77], [-7.696, 6.531, 0.77], [-6.157, 7.619, 0.77], [-1.539, 2.177, 0.77], [0.0, 3.265, 0.77], [-6.157, 4.354, 2.309], [-4.618, 5.442, 2.309], [-3.079, 4.354, 2.309], [-1.539, 5.442, 2.309], [-9.236, 4.354, 2.309], [-7.696, 5.442, 2.309], [0.0, 4.354, 2.309], [-1.539, 1.088, 2.309], [-4.618, 6.531, 3.848], [-6.157, 3.265, 3.848], [-4.618, 2.177, 3.848], [-3.079, 3.265, 3.848], [-7.696, 6.531, 3.848], [-6.157, 7.619, 3.848], [-1.539, 2.177, 3.848], [0.0, 3.265, 3.848], [-6.147, 4.358, 5.405], [-4.614, 5.459, 5.394], [-3.082, 4.359, 5.379], [-1.547, 5.45, 5.401], [-9.229, 4.353, 5.394], [-7.69, 5.442, 5.374], [-0.014, 4.354, 5.38], [-1.542, 1.071, 5.383], [-3.073, 3.22, 6.891], [-0.022, 3.217, 6.894], [1.544, 2.176, 6.916], [-4.604, 6.55, 6.964], [-1.554, 2.124, 6.949], [-6.157, 7.619, 6.955], [-4.63, 2.171, 6.977], [-6.147, 3.281, 6.986], [-3.051, 4.374, 8.341], [-0.027, 4.324, 8.385], [-7.706, 5.474, 8.399], [-4.569, 5.448, 8.427], [-0.005, 0.073, 8.471], [-6.146, 4.482, 8.488], [-1.581, 1.066, 8.491], [-1.538, 5.443, 8.508], [-3.063, 1.927, 10.334], [1.128, 2.173, 10.457], [-3.693, 5.771, 10.598], [-5.787, 8.105, 10.921], [-6.03, 4.127, 11.057], [-1.141, 3.751, 11.611], [1.34, 4.932, 12.695], [-3.905, 3.55, 12.842], [-6.085, 6.295, 12.966], [-6.812, 3.666, 13.983], [0.383, 2.304, 13.989], [-1.565, 5.234, 14.006], [-4.398, 5.339, 15.142], [2.728, 3.93, 15.136], [-2.364, 2.503, 15.131], [-5.204, 2.686, 16.328], [-7.242, 5.533, 16.297], [-0.045, 4.123, 16.326], [-4.924, 7.201, 17.487], [-0.814, 1.402, 17.479], [-2.844, 4.296, 17.482], [-5.651, 4.506, 18.673], [1.52, 3.01, 18.636], [-0.541, 5.977, 18.66], [-3.33, 6.14, 19.766], [-8.529, 4.696, 19.843], [-1.269, 3.234, 19.857], [-6.196, 6.293, 21.02], [1.041, 4.877, 20.942], [-4.022, 3.484, 21.01]]}, "structure_relaxed_in_r2scan": {"lattice_angstrom": [[3.079, 4.354, 0.0], [-9.236, 4.354, 0.0], [3.235, -0.52, 34.541]], "species": ["Au", "Au", "Au", "Au", "Au", "Au", "Er", "Er", "Er", "Si", "C", "Si", "C", "C", "Si", "C", "Si", "C", "C", "Si", "Si", "Si", "Si", "C", "C", "Si", "C", "Si", "C", "Si", "C", "Si", "C", "Si", "C", "Si", "C", "Si", "C", "Si", "C", "Si", "C", "Si", "C", "Si", "C", "Si", "C", "Si", "C", "Si", "C", "Si", "C", "Si", "C", "Si", "C", "Si", "C", "Si", "C", "Si", "C", "Si", "C", "Si", "C", "Si", "C", "Si", "C", "Si", "C", "Si", "C", "Si", "C", "Si", "C", "Si", "C", "Si", "C", "Si", "C", "Si", "C", "C", "C", "Si", "Si", "Si", "C", "Si", "C", "Si", "Si", "C", "C", "Si", "Si", "C", "C", "Er", "Er", "Er", "Au", "Au", "Au", "Au", "Au", "Au", "Er", "Er", "Er", "Au", "Au", "Au", "Au", "Au", "Au", "Er", "Er", "Er", "Au", "Au", "Au", "Au", "Au", "Au", "Er", "Er", "Er"], "cartesian_positions_angstrom": [[2.203, 4.077, -12.909], [-4.962, 5.773, -12.702], [-2.902, 2.93, -12.545], [-7.564, 6.164, -11.236], [-2.518, 6.243, -11.106], [-1.247, 1.35, -10.791], [-0.509, 4.135, -10.494], [-5.327, 7.922, -10.49], [-4.501, 4.324, -10.174], [1.561, 2.298, -8.522], [-3.109, 3.243, -8.486], [-1.554, 2.206, -8.475], [-6.132, 3.311, -8.486], [-0.016, 3.283, -8.433], [-1.575, 6.562, -8.376], [-6.113, 7.608, -8.385], [-4.562, 6.566, -8.323], [-7.69, 5.461, -6.989], [-1.538, 1.082, -6.949], [-6.157, 4.382, -6.953], [-3.088, 4.308, -6.936], [0.014, 0.018, -6.944], [0.012, 4.344, -6.937], [-1.553, 5.396, -6.93], [-4.593, 5.415, -6.868], [-4.616, 6.544, -5.367], [-6.158, 3.276, -5.397], [-1.547, 6.533, -5.384], [-3.077, 3.248, -5.382], [-7.688, 6.543, -5.408], [-6.15, 7.635, -5.383], [-1.532, 2.174, -5.395], [0.003, 3.269, -5.383], [-6.157, 4.354, -3.848], [-4.618, 5.442, -3.848], [-3.079, 4.354, -3.848], [-1.539, 5.442, -3.848], [-9.236, 4.354, -3.848], [-7.696, 5.442, -3.848], [0.0, 4.354, -3.848], [-1.539, 1.088, -3.848], [-4.618, 6.531, -2.309], [-6.157, 3.265, -2.309], [-4.618, 2.177, -2.309], [-3.079, 3.265, -2.309], [-7.696, 6.531, -2.309], [-6.157, 7.619, -2.309], [-1.539, 2.177, -2.309], [0.0, 3.265, -2.309], [-6.157, 4.354, -0.77], [-4.618, 5.442, -0.77], [-3.079, 4.354, -0.77], [-1.539, 5.442, -0.77], [-6.157, 8.708, -0.77], [-7.696, 5.442, -0.77], [0.0, 4.354, -0.77], [-1.539, 1.088, -0.77], [-4.618, 6.531, 0.77], [-6.157, 3.265, 0.77], [-4.618, 2.177, 0.77], [-3.079, 3.265, 0.77], [-7.696, 6.531, 0.77], [-6.157, 7.619, 0.77], [-1.539, 2.177, 0.77], [0.0, 3.265, 0.77], [-6.157, 4.354, 2.309], [-4.618, 5.442, 2.309], [-3.079, 4.354, 2.309], [-1.539, 5.442, 2.309], [-9.236, 4.354, 2.309], [-7.696, 5.442, 2.309], [0.0, 4.354, 2.309], [-1.539, 1.088, 2.309], [-4.618, 6.531, 3.848], [-6.157, 3.265, 3.848], [-4.618, 2.177, 3.848], [-3.079, 3.265, 3.848], [-7.696, 6.531, 3.848], [-6.157, 7.619, 3.848], [-1.539, 2.177, 3.848], [0.0, 3.265, 3.848], [-6.151, 4.365, 5.408], [-4.615, 5.459, 5.398], [-3.083, 4.362, 5.381], [-1.548, 5.452, 5.401], [-9.229, 4.354, 5.397], [-7.694, 5.449, 5.378], [-0.018, 4.355, 5.382], [-1.545, 1.068, 5.385], [-3.072, 3.23, 6.895], [-0.033, 3.217, 6.908], [1.54, 2.186, 6.919], [-4.606, 6.55, 6.968], [-1.565, 2.123, 6.944], [-6.157, 7.621, 6.963], [-4.628, 2.182, 6.975], [-6.153, 3.286, 6.993], [-3.04, 4.367, 8.371], [-0.055, 4.34, 8.388], [-7.717, 5.482, 8.404], [-4.571, 5.447, 8.44], [-0.016, 0.075, 8.472], [-6.15, 4.495, 8.488], [-1.6, 1.049, 8.498], [-1.537, 5.465, 8.514], [-3.031, 2.001, 10.275], [1.148, 2.071, 10.461], [-3.7, 5.759, 10.57], [-5.811, 8.046, 10.879], [-6.004, 4.09, 11.016], [-1.05, 3.764, 11.492], [1.323, 4.984, 12.659], [-3.891, 3.504, 12.79], [-6.118, 6.293, 12.948], [-6.778, 3.687, 13.913], [0.379, 2.333, 13.924], [-1.558, 5.223, 13.928], [-4.366, 5.358, 15.041], [2.766, 3.961, 15.031], [-2.347, 2.507, 15.035], [-5.205, 2.665, 16.206], [-7.239, 5.549, 16.165], [-0.042, 4.146, 16.202], [-4.919, 7.22, 17.334], [-0.795, 1.42, 17.336], [-2.828, 4.294, 17.326], [-5.628, 4.506, 18.482], [1.539, 3.043, 18.468], [-0.509, 5.986, 18.495], [-3.331, 6.127, 19.545], [-8.552, 4.7, 19.641], [-1.263, 3.246, 19.669], [-6.196, 6.28, 20.762], [1.053, 4.91, 20.727], [-3.998, 3.517, 20.759]]}}, {"contact_face": "(001)", "contact_strains_percent": [4.0, -5.0], "area_angstrom2": 67.0, "formula": "C70Au30Er20Si72", "electron_barrier_eV": 0.65, "hole_barrier_eV": 1.57, "interface_energy_J_per_m2": 2.17, "k_mesh": [6, 2, 1], "largest_force_eV_per_angstrom": 0.036, "relaxation_settled": true, "thickest_mixed_layer_angstrom": 0.0, "contact_atoms": 50, "contact_atoms_over_3.6_angstrom_from_the_semiconductors": 38, "structure_from_the_learned_potential": {"lattice_angstrom": [[3.079, 4.354, 0.0], [-9.236, 8.707, 0.0], [-0.019, -0.033, 38.372]], "species": ["Au", "Au", "Au", "Au", "Au", "Au", "Au", "Au", "Au", "Au", "Er", "Er", "Er", "Er", "Er", "Si", "C", "C", "C", "C", "Si", "C", "Si", "Si", "Si", "Si", "Si", "Si", "C", "Si", "C", "Si", "C", "C", "Si", "C", "C", "Si", "Si", "C", "C", "C", "Si", "Si", "C", "Si", "Si", "C", "C", "Si", "C", "Si", "C", "Si", "C", "Si", "Si", "C", "Si", "C", "Si", "C", "Si", "C", "Si", "C", "Si", "C", "Si", "C", "Si", "C", "Si", "C", "Si", "C", "Si", "C", "Si", "C", "Si", "C", "Si", "C", "Si", "C", "Si", "C", "Si", "C", "Si", "C", "Si", "C", "Si", "C", "Si", "C", "Si", "C", "Si", "C", "Si", "C", "Si", "C", "Si", "C", "Si", "C", "Si", "C", "Si", "C", "Si", "C", "Si", "C", "Si", "C", "Si", "C", "Si", "C", "Si", "C", "Si", "C", "Si", "C", "Si", "C", "Si", "C", "Si", "C", "Si", "C", "C", "C", "C", "Si", "C", "Si", "Si", "Si", "Si", "Si", "Si", "Si", "Si", "C", "C", "C", "C", "C", "Si", "Er", "Er", "Er", "Er", "Er", "Au", "Au", "Au", "Au", "Au", "Au", "Au", "Au", "Au", "Au", "Er", "Er", "Er", "Er", "Er", "Au", "Au", "Au", "Au", "Au", "Au", "Au", "Au", "Au", "Au", "Er", "Er", "Er", "Er", "Er"], "cartesian_positions_angstrom": [[0.967, 2.581, -16.97], [0.313, 5.989, -16.911], [-7.551, 7.905, -16.879], [-3.311, 5.22, -16.874], [-3.936, 8.73, -16.831], [2.513, 4.701, -15.424], [-1.35, 3.771, -15.386], [-1.845, 7.437, -15.289], [-5.952, 10.164, -15.288], [-5.334, 6.476, -15.232], [0.858, 2.636, -14.01], [0.145, 5.95, -13.858], [-7.345, 7.978, -13.796], [-3.229, 5.071, -13.589], [-3.887, 8.745, -13.584], [2.574, 4.765, -12.79], [-3.037, 3.214, -11.71], [-3.127, 7.57, -11.6], [-6.189, 7.698, -11.578], [-6.195, 12.016, -11.566], [-1.558, 6.556, -11.566], [0.084, 3.341, -11.559], [-4.714, 6.595, -11.515], [-4.602, 10.92, -11.492], [-1.418, 2.278, -11.459], [1.506, 2.198, -11.374], [-3.066, 4.32, -10.123], [-3.103, 8.658, -10.074], [-4.639, 5.389, -10.064], [0.031, 4.404, -10.044], [-1.541, 5.435, -10.035], [-6.16, 8.701, -10.028], [-4.628, 9.787, -10.005], [1.57, 5.482, -9.959], [-0.007, 0.016, -9.951], [-7.691, 9.776, -9.935], [-3.086, 3.273, -8.517], [-1.545, 6.524, -8.495], [-4.622, 6.503, -8.496], [-3.092, 7.605, -8.499], [-6.152, 7.609, -8.482], [0.012, 3.301, -8.473], [-4.611, 10.879, -8.458], [-1.53, 2.215, -8.444], [-6.153, 11.966, -8.449], [1.534, 2.193, -8.421], [-3.081, 4.355, -6.956], [-4.625, 5.432, -6.946], [-1.542, 5.448, -6.939], [-3.083, 8.692, -6.945], [-4.617, 9.788, -6.928], [-6.154, 8.699, -6.931], [1.546, 5.46, -6.917], [0.005, 4.374, -6.928], [-7.694, 9.795, -6.908], [0.001, 0.009, -6.911], [-4.617, 10.881, -5.387], [-6.158, 7.615, -5.391], [-1.54, 6.531, -5.394], [-3.08, 3.271, -5.4], [-4.619, 6.524, -5.396], [-3.082, 7.616, -5.394], [-7.696, 10.889, -5.377], [-6.156, 11.972, -5.385], [-1.538, 2.188, -5.38], [0.004, 3.274, -5.389], [-6.157, 8.708, -3.848], [-4.618, 9.796, -3.848], [-3.079, 4.354, -3.848], [-1.539, 5.442, -3.848], [-3.079, 8.708, -3.848], [-4.618, 5.442, -3.848], [-9.236, 8.708, -3.848], [-7.696, 9.796, -3.848], [0.0, 4.354, -3.848], [1.539, 5.442, -3.848], [-4.618, 10.884, -2.309], [-6.157, 7.619, -2.309], [-1.539, 6.531, -2.309], [-3.079, 3.265, -2.309], [-4.618, 6.531, -2.309], [-3.079, 7.619, -2.309], [-7.696, 10.884, -2.309], [-6.157, 11.973, -2.309], [-1.539, 2.177, -2.309], [0.0, 3.265, -2.309], [-6.157, 8.708, -0.77], [-4.618, 9.796, -0.77], [-3.079, 4.354, -0.77], [-1.539, 5.442, -0.77], [-3.079, 8.708, -0.77], [-4.618, 5.442, -0.77], [-9.236, 8.708, -0.77], [-7.696, 9.796, -0.77], [0.0, 4.354, -0.77], [1.539, 5.442, -0.77], [-4.618, 10.884, 0.77], [-6.157, 7.619, 0.77], [-1.539, 6.531, 0.77], [-3.079, 3.265, 0.77], [-4.618, 6.531, 0.77], [-3.079, 7.619, 0.77], [-7.696, 10.884, 0.77], [-6.157, 11.973, 0.77], [-1.539, 2.177, 0.77], [0.0, 3.265, 0.77], [-6.157, 8.708, 2.309], [-4.618, 9.796, 2.309], [-3.079, 4.354, 2.309], [-1.539, 5.442, 2.309], [-3.079, 8.708, 2.309], [-4.618, 5.442, 2.309], [-9.236, 8.708, 2.309], [-7.696, 9.796, 2.309], [0.0, 4.354, 2.309], [1.539, 5.442, 2.309], [-4.618, 10.884, 3.848], [-6.157, 7.619, 3.848], [-1.539, 6.531, 3.848], [-3.079, 3.265, 3.848], [-4.618, 6.531, 3.848], [-3.079, 7.619, 3.848], [-7.696, 10.884, 3.848], [-6.157, 11.973, 3.848], [-1.539, 2.177, 3.848], [0.0, 3.265, 3.848], [-6.147, 8.703, 5.381], [-4.611, 9.788, 5.398], [-3.084, 4.346, 5.402], [-1.548, 5.45, 5.419], [-3.077, 8.687, 5.403], [-4.627, 5.435, 5.402], [-9.243, 8.721, 5.357], [-7.691, 9.784, 5.382], [0.003, 4.383, 5.366], [1.546, 5.466, 5.397], [1.531, 2.19, 6.882], [-6.151, 11.949, 6.866], [0.027, 3.3, 6.883], [-6.166, 7.609, 6.923], [-3.082, 3.256, 6.944], [-4.619, 10.876, 6.95], [-3.097, 7.568, 6.967], [-1.513, 2.221, 6.966], [-4.639, 6.486, 6.979], [-1.529, 6.496, 7.027], [-0.034, 0.018, 8.305], [0.114, 4.454, 8.379], [-3.166, 8.77, 8.419], [-6.14, 8.735, 8.414], [-3.1, 4.377, 8.474], [1.62, 5.512, 8.48], [-4.662, 5.399, 8.502], [-4.646, 9.869, 8.497], [-7.734, 9.835, 8.496], [-1.503, 5.39, 8.616], [1.025, 2.581, 9.716], [-5.45, 6.542, 10.491], [-1.703, 7.227, 10.494], [-5.823, 10.143, 10.716], [-1.408, 3.751, 10.77], [2.386, 4.8, 10.934], [-3.817, 8.622, 12.138], [-3.404, 5.236, 12.192], [-7.506, 7.968, 12.202], [0.166, 5.929, 12.297], [0.961, 2.514, 12.346], [-5.498, 6.516, 13.742], [-1.794, 7.37, 13.785], [-6.031, 10.051, 13.796], [-1.247, 3.783, 13.823], [2.49, 4.731, 13.889], [0.304, 6.011, 15.382], [0.971, 2.557, 15.353], [-7.596, 7.835, 15.34], [-3.94, 8.679, 15.305], [-3.35, 5.184, 15.318], [2.515, 4.733, 16.891], [-6.063, 10.016, 16.877], [-5.482, 6.502, 16.878], [-1.814, 7.368, 16.889], [-1.221, 3.829, 16.875], [0.319, 6.001, 18.41], [0.975, 2.551, 18.397], [-7.603, 7.837, 18.411], [-3.943, 8.677, 18.409], [-3.353, 5.189, 18.396], [-1.81, 7.357, 19.965], [-1.234, 3.83, 19.902], [2.51, 4.729, 19.936], [-6.058, 10.009, 19.948], [-5.478, 6.501, 19.981]]}, "structure_relaxed_in_r2scan": {"lattice_angstrom": [[3.079, 4.354, 0.0], [-9.236, 8.707, 0.0], [-0.012, 0.006, 38.009]], "species": ["Au", "Au", "Au", "Au", "Au", "Au", "Au", "Au", "Au", "Au", "Er", "Er", "Er", "Er", "Er", "Si", "C", "C", "C", "C", "Si", "C", "Si", "Si", "Si", "Si", "Si", "Si", "C", "Si", "C", "Si", "C", "C", "Si", "C", "C", "Si", "Si", "C", "C", "C", "Si", "Si", "C", "Si", "Si", "C", "C", "Si", "C", "Si", "C", "Si", "C", "Si", "Si", "C", "Si", "C", "Si", "C", "Si", "C", "Si", "C", "Si", "C", "Si", "C", "Si", "C", "Si", "C", "Si", "C", "Si", "C", "Si", "C", "Si", "C", "Si", "C", "Si", "C", "Si", "C", "Si", "C", "Si", "C", "Si", "C", "Si", "C", "Si", "C", "Si", "C", "Si", "C", "Si", "C", "Si", "C", "Si", "C", "Si", "C", "Si", "C", "Si", "C", "Si", "C", "Si", "C", "Si", "C", "Si", "C", "Si", "C", "Si", "C", "Si", "C", "Si", "C", "Si", "C", "Si", "C", "Si", "C", "Si", "C", "C", "C", "C", "Si", "C", "Si", "Si", "Si", "Si", "Si", "Si", "Si", "Si", "C", "C", "C", "C", "C", "Si", "Er", "Er", "Er", "Er", "Er", "Au", "Au", "Au", "Au", "Au", "Au", "Au", "Au", "Au", "Au", "Er", "Er", "Er", "Er", "Er", "Au", "Au", "Au", "Au", "Au", "Au", "Au", "Au", "Au", "Au", "Er", "Er", "Er", "Er", "Er"], "cartesian_positions_angstrom": [[0.951, 2.528, -16.857], [0.324, 5.911, -16.783], [-7.556, 7.857, -16.784], [-3.316, 5.176, -16.764], [-3.933, 8.688, -16.718], [2.528, 4.59, -15.295], [-1.385, 3.694, -15.281], [-1.842, 7.378, -15.183], [-5.992, 10.175, -15.176], [-5.336, 6.405, -15.13], [0.782, 2.6, -13.942], [0.097, 5.875, -13.745], [-7.307, 7.939, -13.745], [-3.214, 4.993, -13.546], [-3.922, 8.7, -13.601], [2.602, 4.721, -12.77], [-3.048, 3.192, -11.721], [-3.13, 7.596, -11.606], [-6.197, 7.717, -11.559], [-6.183, 12.006, -11.567], [-1.586, 6.529, -11.593], [0.094, 3.368, -11.574], [-4.72, 6.646, -11.512], [-4.594, 10.864, -11.528], [-1.411, 2.296, -11.468], [1.522, 2.19, -11.387], [-3.065, 4.306, -10.121], [-3.106, 8.671, -10.07], [-4.635, 5.39, -10.089], [0.03, 4.415, -10.043], [-1.548, 5.433, -10.029], [-6.162, 8.715, -10.016], [-4.629, 9.798, -9.987], [1.581, 5.487, -9.97], [0.001, 0.012, -9.953], [-7.696, 9.785, -9.932], [-3.086, 3.268, -8.515], [-1.546, 6.52, -8.496], [-4.619, 6.511, -8.502], [-3.089, 7.608, -8.499], [-6.151, 7.614, -8.476], [0.014, 3.305, -8.473], [-4.609, 10.884, -8.456], [-1.527, 2.215, -8.449], [-6.154, 11.968, -8.448], [1.532, 2.197, -8.423], [-3.08, 4.352, -6.958], [-4.622, 5.432, -6.952], [-1.543, 5.448, -6.937], [-3.082, 8.695, -6.948], [-4.616, 9.791, -6.925], [-6.152, 8.702, -6.93], [1.547, 5.462, -6.92], [0.004, 4.376, -6.93], [-7.694, 9.796, -6.91], [0.0, 0.01, -6.912], [-4.616, 10.881, -5.387], [-6.156, 7.616, -5.39], [-1.542, 6.53, -5.395], [-3.081, 3.27, -5.4], [-4.618, 6.525, -5.399], [-3.081, 7.618, -5.396], [-7.696, 10.889, -5.378], [-6.155, 11.972, -5.384], [-1.538, 2.188, -5.383], [0.004, 3.274, -5.39], [-6.157, 8.708, -3.848], [-4.618, 9.796, -3.848], [-3.079, 4.354, -3.848], [-1.539, 5.442, -3.848], [-3.079, 8.708, -3.848], [-4.618, 5.442, -3.848], [-9.236, 8.708, -3.848], [-7.696, 9.796, -3.848], [0.0, 4.354, -3.848], [1.539, 5.442, -3.848], [-4.618, 10.884, -2.309], [-6.157, 7.619, -2.309], [-1.539, 6.531, -2.309], [-3.079, 3.265, -2.309], [-4.618, 6.531, -2.309], [-3.079, 7.619, -2.309], [-7.696, 10.884, -2.309], [-6.157, 11.973, -2.309], [-1.539, 2.177, -2.309], [0.0, 3.265, -2.309], [-6.157, 8.708, -0.77], [-4.618, 9.796, -0.77], [-3.079, 4.354, -0.77], [-1.539, 5.442, -0.77], [-3.079, 8.708, -0.77], [-4.618, 5.442, -0.77], [-9.236, 8.708, -0.77], [-7.696, 9.796, -0.77], [0.0, 4.354, -0.77], [1.539, 5.442, -0.77], [-4.618, 10.884, 0.77], [-6.157, 7.619, 0.77], [-1.539, 6.531, 0.77], [-3.079, 3.265, 0.77], [-4.618, 6.531, 0.77], [-3.079, 7.619, 0.77], [-7.696, 10.884, 0.77], [-6.157, 11.973, 0.77], [-1.539, 2.177, 0.77], [0.0, 3.265, 0.77], [-6.157, 8.708, 2.309], [-4.618, 9.796, 2.309], [-3.079, 4.354, 2.309], [-1.539, 5.442, 2.309], [-3.079, 8.708, 2.309], [-4.618, 5.442, 2.309], [-9.236, 8.708, 2.309], [-7.696, 9.796, 2.309], [0.0, 4.354, 2.309], [1.539, 5.442, 2.309], [-4.618, 10.884, 3.848], [-6.157, 7.619, 3.848], [-1.539, 6.531, 3.848], [-3.079, 3.265, 3.848], [-4.618, 6.531, 3.848], [-3.079, 7.619, 3.848], [-7.696, 10.884, 3.848], [-6.157, 11.973, 3.848], [-1.539, 2.177, 3.848], [0.0, 3.265, 3.848], [-6.147, 8.706, 5.383], [-4.612, 9.791, 5.395], [-3.086, 4.342, 5.407], [-1.548, 5.446, 5.42], [-3.077, 8.692, 5.409], [-4.625, 5.437, 5.406], [-9.246, 8.723, 5.359], [-7.695, 9.786, 5.381], [0.006, 4.384, 5.371], [1.548, 5.473, 5.4], [1.536, 2.185, 6.886], [-6.159, 11.957, 6.867], [0.037, 3.307, 6.896], [-6.168, 7.618, 6.912], [-3.089, 3.257, 6.945], [-4.622, 10.888, 6.942], [-3.094, 7.569, 6.998], [-1.514, 2.235, 6.968], [-4.643, 6.494, 6.984], [-1.527, 6.483, 7.032], [-0.022, 0.01, 8.32], [0.123, 4.471, 8.395], [-3.177, 8.82, 8.425], [-6.132, 8.682, 8.457], [-3.126, 4.35, 8.513], [1.628, 5.541, 8.5], [-4.668, 5.421, 8.523], [-4.656, 9.889, 8.488], [-7.726, 9.825, 8.502], [-1.513, 5.371, 8.64], [1.059, 2.542, 9.706], [-5.469, 6.513, 10.53], [-1.679, 7.167, 10.477], [-5.776, 10.102, 10.684], [-1.449, 3.701, 10.681], [2.317, 4.774, 10.884], [-3.805, 8.572, 12.073], [-3.39, 5.2, 12.125], [-7.539, 7.987, 12.12], [0.147, 5.875, 12.224], [0.981, 2.414, 12.238], [-5.484, 6.506, 13.668], [-1.786, 7.353, 13.718], [-6.029, 10.032, 13.735], [-1.227, 3.738, 13.732], [2.481, 4.706, 13.807], [0.303, 5.988, 15.264], [0.969, 2.538, 15.247], [-7.593, 7.815, 15.22], [-3.927, 8.666, 15.196], [-3.338, 5.166, 15.203], [2.518, 4.716, 16.73], [-6.055, 9.999, 16.726], [-5.469, 6.489, 16.703], [-1.803, 7.358, 16.724], [-1.225, 3.804, 16.707], [0.313, 5.983, 18.262], [0.978, 2.542, 18.237], [-7.594, 7.825, 18.244], [-3.93, 8.669, 18.269], [-3.342, 5.183, 18.249], [-1.799, 7.347, 19.766], [-1.237, 3.814, 19.703], [2.508, 4.718, 19.716], [-6.055, 9.998, 19.747], [-5.466, 6.495, 19.773]]}}, {"contact_face": "(103)", "contact_strains_percent": [5.9, -3.3], "area_angstrom2": 53.6, "formula": "C52Au22Er12Si55", "electron_barrier_eV": 0.64, "hole_barrier_eV": 1.58, "interface_energy_J_per_m2": 2.42, "rough_electron_barriers_at_the_semiconductors_upper_and_lower_faces_from_the_field_in_its_middle_eV": [0.56, 0.73], "k_mesh": [4, 4, 1], "largest_force_eV_per_angstrom": 0.08, "relaxation_settled": true, "thickest_mixed_layer_angstrom": 0.0, "contact_atoms": 34, "contact_atoms_over_3.6_angstrom_from_the_semiconductors": 24, "structure_from_the_learned_potential": {"lattice_angstrom": [[6.157, 4.354, 0.0], [-6.157, 4.354, 0.0], [-0.051, -4.259, 35.202]], "species": ["Au", "Au", "Er", "Au", "Au", "Er", "Er", "Au", "Au", "Au", "Er", "Si", "C", "C", "Si", "C", "Si", "Si", "C", "Si", "Si", "Si", "C", "C", "Si", "C", "Si", "C", "C", "C", "Si", "Si", "Si", "C", "Si", "C", "Si", "C", "Si", "C", "Si", "C", "Si", "C", "Si", "C", "Si", "C", "Si", "C", "Si", "C", "Si", "C", "Si", "C", "Si", "C", "Si", "C", "Si", "C", "Si", "C", "Si", "C", "Si", "C", "Si", "C", "Si", "C", "Si", "C", "Si", "C", "Si", "C", "Si", "C", "Si", "C", "Si", "C", "Si", "C", "Si", "C", "Si", "C", "Si", "C", "Si", "C", "Si", "C", "Si", "C", "Si", "C", "Si", "C", "Si", "C", "Si", "C", "C", "Si", "Si", "Si", "C", "C", "Si", "C", "Si", "Si", "C", "Si", "Au", "Er", "Er", "Au", "Au", "Au", "Au", "Au", "Er", "Au", "Er", "Au", "Au", "Er", "Er", "Au", "Au", "Au", "Au", "Er", "Er", "Au", "Au"], "cartesian_positions_angstrom": [[0.737, 2.62, -14.352], [1.05, 5.47, -14.328], [-2.272, 1.771, -14.278], [-2.304, 4.709, -14.251], [3.884, 3.182, -14.176], [-5.296, 4.092, -14.097], [-0.631, 6.079, -12.043], [-0.961, 3.07, -11.971], [2.225, 7.031, -11.789], [4.669, 4.535, -11.78], [1.946, 3.091, -11.728], [-5.792, 4.225, -10.245], [1.617, 1.203, -10.064], [1.544, 5.335, -10.025], [-3.068, 4.407, -10.02], [-1.531, 5.437, -9.968], [-0.05, 4.327, -9.882], [3.336, 4.738, -9.734], [0.022, 7.658, -8.567], [1.524, 6.506, -8.517], [-1.522, 6.559, -8.513], [1.563, 2.182, -8.5], [-3.116, 3.276, -8.484], [3.114, 3.3, -8.474], [-1.654, 2.113, -8.433], [-0.047, 3.163, -8.444], [0.018, 0.013, -6.97], [1.526, 5.43, -6.947], [-1.531, 5.462, -6.946], [1.552, 1.104, -6.944], [-3.074, 4.368, -6.938], [-0.02, 4.336, -6.921], [3.074, 4.345, -6.9], [4.613, 5.425, -6.887], [1.536, 6.529, -5.4], [-0.001, 3.262, -5.381], [-1.534, 6.532, -5.393], [-3.078, 3.267, -5.399], [-1.538, 2.179, -5.375], [3.075, 3.256, -5.377], [1.539, 2.173, -5.388], [0.005, 7.627, -5.415], [-3.079, 4.354, -3.848], [1.539, 5.442, -3.848], [0.0, 0.0, -3.848], [-1.539, 5.442, -3.848], [0.0, 4.354, -3.848], [-1.539, 1.088, -3.848], [3.079, 4.354, -3.848], [1.539, 1.088, -3.848], [-1.539, 6.531, -2.309], [-3.079, 3.265, -2.309], [1.539, 2.177, -2.309], [0.0, 7.619, -2.309], [1.539, 6.531, -2.309], [0.0, 3.265, -2.309], [-1.539, 2.177, -2.309], [3.079, 3.265, -2.309], [-6.157, 4.354, -0.77], [-1.539, 5.442, -0.77], [3.079, 4.354, -0.77], [1.539, 1.088, -0.77], [-3.079, 4.354, -0.77], [1.539, 5.442, -0.77], [0.0, 4.354, -0.77], [-1.539, 1.088, -0.77], [1.539, 2.177, 0.77], [0.0, 7.619, 0.77], [-1.539, 2.177, 0.77], [3.079, 3.265, 0.77], [-1.539, 6.531, 0.77], [-3.079, 3.265, 0.77], [1.539, 6.531, 0.77], [0.0, 3.265, 0.77], [3.079, 4.354, 2.309], [1.539, 1.088, 2.309], [0.0, 4.354, 2.309], [-1.539, 1.088, 2.309], [-6.157, 4.354, 2.309], [-1.539, 5.442, 2.309], [-3.079, 4.354, 2.309], [1.539, 5.442, 2.309], [-1.539, 2.177, 3.848], [3.079, 3.265, 3.848], [1.539, 6.531, 3.848], [0.0, 3.265, 3.848], [1.539, 2.177, 3.848], [0.0, 7.619, 3.848], [-1.539, 6.531, 3.848], [-3.079, 3.265, 3.848], [-0.002, 4.35, 5.378], [-1.548, 1.097, 5.404], [-3.075, 4.363, 5.386], [1.543, 5.432, 5.371], [3.088, 4.346, 5.401], [-4.617, 5.438, 5.39], [-0.012, 0.003, 5.388], [-1.535, 5.443, 5.403], [1.533, 6.55, 6.869], [-0.001, 3.25, 6.894], [1.541, 2.172, 6.927], [-0.009, 7.619, 6.93], [-1.522, 6.503, 6.964], [-3.084, 3.283, 6.941], [-1.55, 2.168, 6.979], [3.091, 3.233, 6.972], [1.557, 5.443, 8.37], [0.08, 4.278, 8.451], [-0.039, 0.034, 8.467], [3.104, 4.39, 8.474], [1.5, 1.129, 8.505], [-1.548, 1.104, 8.508], [-3.126, 4.358, 8.499], [-1.494, 5.371, 8.558], [1.662, 6.688, 9.737], [0.988, 2.504, 9.829], [0.11, 7.68, 9.978], [-1.276, 6.457, 10.126], [2.999, 3.374, 10.881], [-1.656, 1.712, 10.958], [-4.436, 4.631, 11.427], [1.528, 5.532, 11.894], [-1.383, 4.844, 11.913], [-0.228, 0.881, 13.634], [-3.026, 2.975, 13.655], [0.198, 3.647, 13.867], [3.085, 4.375, 13.998], [-3.174, 5.838, 13.967], [-0.07, 6.7, 14.016], [-1.915, 7.124, 16.343], [1.238, 4.999, 16.289], [-1.741, 4.193, 16.152], [1.238, 2.045, 16.257], [-4.673, 3.478, 16.244], [-1.696, 1.294, 16.292], [-3.522, 4.896, 18.513], [-0.526, 2.759, 18.672], [2.589, 6.337, 18.631], [5.656, 4.178, 18.579], [-0.495, 5.598, 18.595], [2.502, 3.43, 18.664]]}, "structure_relaxed_in_r2scan": {"lattice_angstrom": [[6.157, 4.354, 0.0], [-6.157, 4.354, 0.0], [-0.053, -4.16, 34.944]], "species": ["Au", "Au", "Er", "Au", "Au", "Er", "Er", "Au", "Au", "Au", "Er", "Si", "C", "C", "Si", "C", "Si", "Si", "C", "Si", "Si", "Si", "C", "C", "Si", "C", "Si", "C", "C", "C", "Si", "Si", "Si", "C", "Si", "C", "Si", "C", "Si", "C", "Si", "C", "Si", "C", "Si", "C", "Si", "C", "Si", "C", "Si", "C", "Si", "C", "Si", "C", "Si", "C", "Si", "C", "Si", "C", "Si", "C", "Si", "C", "Si", "C", "Si", "C", "Si", "C", "Si", "C", "Si", "C", "Si", "C", "Si", "C", "Si", "C", "Si", "C", "Si", "C", "Si", "C", "Si", "C", "Si", "C", "Si", "C", "Si", "C", "Si", "C", "Si", "C", "Si", "C", "Si", "C", "Si", "C", "C", "Si", "Si", "Si", "C", "C", "Si", "C", "Si", "Si", "C", "Si", "Au", "Er", "Er", "Au", "Au", "Au", "Au", "Au", "Er", "Au", "Er", "Au", "Au", "Er", "Er", "Au", "Au", "Au", "Au", "Er", "Er", "Au", "Au"], "cartesian_positions_angstrom": [[0.772, 2.535, -14.275], [1.059, 5.422, -14.184], [-2.306, 1.775, -14.22], [-2.35, 4.701, -14.216], [3.8, 3.191, -14.134], [-5.339, 4.022, -14.093], [-0.747, 6.1, -12.069], [-0.933, 3.105, -11.999], [2.152, 7.023, -11.756], [4.706, 4.528, -11.804], [1.934, 3.137, -11.676], [-5.762, 4.192, -10.258], [1.617, 1.202, -10.086], [1.581, 5.347, -10.005], [-3.062, 4.398, -10.041], [-1.534, 5.448, -9.976], [-0.047, 4.344, -9.93], [3.357, 4.737, -9.74], [0.032, 7.654, -8.568], [1.54, 6.505, -8.503], [-1.52, 6.56, -8.513], [1.567, 2.186, -8.512], [-3.11, 3.286, -8.475], [3.125, 3.307, -8.469], [-1.647, 2.129, -8.426], [-0.04, 3.177, -8.471], [0.022, 0.014, -6.971], [1.534, 5.426, -6.938], [-1.526, 5.459, -6.945], [1.553, 1.114, -6.942], [-3.074, 4.377, -6.94], [-0.016, 4.337, -6.932], [3.085, 4.344, -6.9], [4.621, 5.429, -6.884], [1.538, 6.529, -5.4], [-0.001, 3.265, -5.384], [-1.53, 6.53, -5.398], [-3.076, 3.269, -5.397], [-1.535, 2.179, -5.376], [3.079, 3.256, -5.374], [1.538, 2.177, -5.39], [0.008, 7.626, -5.411], [-3.079, 4.354, -3.848], [1.539, 5.442, -3.848], [0.0, 0.0, -3.848], [-1.539, 5.442, -3.848], [0.0, 4.354, -3.848], [-1.539, 1.088, -3.848], [3.079, 4.354, -3.848], [1.539, 1.088, -3.848], [-1.539, 6.531, -2.309], [-3.079, 3.265, -2.309], [1.539, 2.177, -2.309], [0.0, 7.619, -2.309], [1.539, 6.531, -2.309], [0.0, 3.265, -2.309], [-1.539, 2.177, -2.309], [3.079, 3.265, -2.309], [-6.157, 4.354, -0.77], [-1.539, 5.442, -0.77], [3.079, 4.354, -0.77], [1.539, 1.088, -0.77], [-3.079, 4.354, -0.77], [1.539, 5.442, -0.77], [0.0, 4.354, -0.77], [-1.539, 1.088, -0.77], [1.539, 2.177, 0.77], [0.0, 7.619, 0.77], [-1.539, 2.177, 0.77], [3.079, 3.265, 0.77], [-1.539, 6.531, 0.77], [-3.079, 3.265, 0.77], [1.539, 6.531, 0.77], [0.0, 3.265, 0.77], [3.079, 4.354, 2.309], [1.539, 1.088, 2.309], [0.0, 4.354, 2.309], [-1.539, 1.088, 2.309], [-6.157, 4.354, 2.309], [-1.539, 5.442, 2.309], [-3.079, 4.354, 2.309], [1.539, 5.442, 2.309], [-1.539, 2.177, 3.848], [3.079, 3.265, 3.848], [1.539, 6.531, 3.848], [0.0, 3.265, 3.848], [1.539, 2.177, 3.848], [0.0, 7.619, 3.848], [-1.539, 6.531, 3.848], [-3.079, 3.265, 3.848], [-0.002, 4.35, 5.38], [-1.545, 1.1, 5.41], [-3.07, 4.36, 5.389], [1.545, 5.434, 5.375], [3.091, 4.35, 5.404], [-4.614, 5.437, 5.386], [-0.01, 0.002, 5.394], [-1.534, 5.443, 5.399], [1.543, 6.554, 6.88], [0.005, 3.255, 6.898], [1.544, 2.172, 6.92], [-0.002, 7.619, 6.929], [-1.517, 6.504, 6.965], [-3.076, 3.291, 6.944], [-1.544, 2.168, 6.997], [3.095, 3.236, 6.972], [1.575, 5.461, 8.39], [0.091, 4.295, 8.457], [-0.026, 0.022, 8.486], [3.104, 4.395, 8.473], [1.494, 1.146, 8.492], [-1.544, 1.089, 8.544], [-3.128, 4.37, 8.51], [-1.491, 5.381, 8.566], [1.722, 6.689, 9.772], [0.955, 2.484, 9.833], [0.15, 7.673, 10.007], [-1.233, 6.435, 10.16], [3.005, 3.349, 10.889], [-1.605, 1.66, 11.014], [-4.458, 4.62, 11.478], [1.551, 5.524, 11.899], [-1.445, 4.779, 11.893], [-0.222, 0.794, 13.665], [-3.087, 2.986, 13.634], [0.216, 3.623, 13.82], [3.073, 4.409, 14.016], [-3.188, 5.871, 13.935], [-0.113, 6.629, 13.953], [-1.909, 7.151, 16.258], [1.134, 5.027, 16.194], [-1.8, 4.211, 16.097], [1.239, 2.094, 16.211], [-4.747, 3.541, 16.127], [-1.649, 1.334, 16.217], [-3.575, 4.893, 18.408], [-0.6, 2.779, 18.544], [2.558, 6.36, 18.452], [5.664, 4.22, 18.479], [-0.51, 5.629, 18.495], [2.495, 3.468, 18.527]]}}], "notes_on_the_results": {"notes": ["the search could add or remove atoms at the chemical potentials given, as if from a reservoir, and the interface energy includes what that gained; had the two crystals been their only source, with pure elements left over, the same cells would give 2.99 J/m², or less if those elements reacted in turn"]}, "run_times": ["structure search with the learned potential PET-MAD, 3 runs (135 to 192 atoms): 944 to 1,034 s each on 16 vCPUs (AMD EPYC).", "r²SCAN relaxation in our DFT code, 3 runs (135 to 192 atoms): 85 to 359 s each on 16 vCPUs (AMD EPYC, Intel Xeon).", "r²SCAN single point in our DFT code (135 atoms): 574 s on 16 vCPUs (AMD EPYC).", "r²SCAN single point in our DFT code, 2 runs (141 to 192 atoms): 123 to 190 s each on 16 vCPUs (AMD EPYC, Intel Xeon)."]}